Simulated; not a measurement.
{"series": "Responses to fields and strains: ZrO2 with 2 Al on cation sites and 1 anion vacancy, in a cell of 32 formula units, as a (111) film", "what_changes": "the strain", "about": "These values are gathered from the members' own records, and the series may have further members that aren't given here. A pair of members is compared in the methods that have both. The methods disagree on it if two put it in opposite orders, each by more than any stated margin, and it's otherwise too close to tell if one is within that margin. Signs are counted likewise. A percentage is null where the mean size is within the margin. Agreement between methods doesn't show that they're right.", "quantities": [{"quantity": "the polar phase's static permittivity normal to the film", "methods_and_checks": ["DFT, for one domain at 0 K, from structures that the learned potential PET-MAD proposed. Each functional has its own relaxations. Against measurements, the static permittivity of stress-free cells in r²SCAN+rVV10 had errors of −31 to +145% (8 values) in HfO2 and its alloys and −11 to +27% (6 values) in ZrO2 and its alloys."], "members": [{"member": "-3%", "note": "No value in r²SCAN+rVV10. It relaxed to a structure nearer to the tetragonal phase."}, {"member": "-2%", "note": "No value in r²SCAN+rVV10. It relaxed to a structure nearer to the tetragonal phase."}, {"member": "-1%", "note": "In r²SCAN+rVV10 and r²SCAN the polar cell lies 25 to 28% of the way from the pure phase to the tetragonal phase, so its piezoelectric constants can be far from an undistorted one's.", "r²SCAN+rVV10": 32.9, "r²SCAN": 34.0, "PBEsol": 36.9, "LDA": 39.0}, {"member": "0%", "r²SCAN+rVV10": 30.7, "r²SCAN": 30.6, "PBEsol": 33.3, "LDA": 32.5}, {"member": "1%", "r²SCAN+rVV10": 30.7, "r²SCAN": 30.9, "PBEsol": 32.7, "LDA": 32.1}, {"member": "2%", "note": "In r²SCAN+rVV10 the polar cell lies 25% of the way from the pure phase to the tetragonal phase, so its piezoelectric constants can be far from an undistorted one's.", "r²SCAN+rVV10": 30.6, "r²SCAN": 28.9, "PBEsol": 32.7, "LDA": 31.5}, {"member": "3%", "note": "No value in r²SCAN+rVV10. It distorted past our own limits for counting it as that phase, or changed its variant."}], "agreement": {"margin": 0.3, "all methods": {"on_each_member's_sign": {"agree": 4, "disagree": 0}, "on_each_pair's_order": {"agree": 3, "disagree": 0, "too_close_to_tell": 3}}, "r²SCAN against r²SCAN+rVV10": {"on_each_member's_sign": {"agree": 4, "disagree": 0}, "on_each_pair's_order": {"agree": 3, "disagree": 0, "too_close_to_tell": 3}, "mean_difference": -0.125, "mean_absolute_difference_as_percent_of_the_mean_size": 2.5, "mean_absolute_difference_in_changes_between_members_as_percent_of_their_mean_size": 126.1}, "PBEsol against r²SCAN+rVV10": {"on_each_member's_sign": {"agree": 4, "disagree": 0}, "on_each_pair's_order": {"agree": 3, "disagree": 0, "too_close_to_tell": 3}, "mean_difference": 2.68, "mean_absolute_difference_as_percent_of_the_mean_size": 8.6, "mean_absolute_difference_in_changes_between_members_as_percent_of_their_mean_size": 94.2}, "LDA against r²SCAN+rVV10": {"on_each_member's_sign": {"agree": 4, "disagree": 0}, "on_each_pair's_order": {"agree": 3, "disagree": 0, "too_close_to_tell": 3}, "mean_difference": 2.55, "mean_absolute_difference_as_percent_of_the_mean_size": 8.2, "mean_absolute_difference_in_changes_between_members_as_percent_of_their_mean_size": 231.9}}}, {"quantity": "the polar phase's e33, in C/m²", "methods_and_checks": ["DFT, for one domain at 0 K, from structures that the learned potential PET-MAD proposed. Each functional has its own relaxations. Signs are for an axis along the polarisation, as counted from the fluorite structure. This quantity wasn't checked against measurements in HfO2 or ZrO2."], "members": [{"member": "-3%", "note": "No value in r²SCAN+rVV10. It relaxed to a structure nearer to the tetragonal phase."}, {"member": "-2%", "note": "No value in r²SCAN+rVV10. It relaxed to a structure nearer to the tetragonal phase."}, {"member": "-1%", "note": "In r²SCAN+rVV10 and r²SCAN the polar cell lies 25 to 28% of the way from the pure phase to the tetragonal phase, so its piezoelectric constants can be far from an undistorted one's.", "r²SCAN+rVV10": -2.24, "r²SCAN": -1.84, "PBEsol": -2.71, "LDA": -4.06}, {"member": "0%", "r²SCAN+rVV10": -1.51, "r²SCAN": -1.15, "PBEsol": -1.61, "LDA": -1.92}, {"member": "1%", "r²SCAN+rVV10": -1.21, "r²SCAN": -1.1, "PBEsol": -1.24, "LDA": -1.49}, {"member": "2%", "note": "In r²SCAN+rVV10 the polar cell lies 25% of the way from the pure phase to the tetragonal phase, so its piezoelectric constants can be far from an undistorted one's.", "r²SCAN+rVV10": -1.4, "r²SCAN": -1.18, "PBEsol": -1.92, "LDA": -1.42}, {"member": "3%", "note": "No value in r²SCAN+rVV10. It distorted past our own limits for counting it as that phase, or changed its variant."}], "agreement": {"margin": 0.015, "all methods": {"on_each_member's_sign": {"agree": 4, "disagree": 0}, "on_each_pair's_order": {"agree": 4, "disagree": 2}}, "r²SCAN against r²SCAN+rVV10": {"on_each_member's_sign": {"agree": 4, "disagree": 0}, "on_each_pair's_order": {"agree": 5, "disagree": 1}, "mean_difference": 0.273, "mean_absolute_difference_as_percent_of_the_mean_size": 17.1, "mean_absolute_difference_in_changes_between_members_as_percent_of_their_mean_size": 31.6}, "PBEsol against r²SCAN+rVV10": {"on_each_member's_sign": {"agree": 4, "disagree": 0}, "on_each_pair's_order": {"agree": 5, "disagree": 1}, "mean_difference": -0.28, "mean_absolute_difference_as_percent_of_the_mean_size": 17.6, "mean_absolute_difference_in_changes_between_members_as_percent_of_their_mean_size": 57.5}, "LDA against r²SCAN+rVV10": {"on_each_member's_sign": {"agree": 4, "disagree": 0}, "on_each_pair's_order": {"agree": 5, "disagree": 1}, "mean_difference": -0.632, "mean_absolute_difference_as_percent_of_the_mean_size": 39.8, "mean_absolute_difference_in_changes_between_members_as_percent_of_their_mean_size": 172.8}}}, {"quantity": "the polar phase's d33 with its plane clamped, in pm/V", "methods_and_checks": ["DFT, for one domain at 0 K, from structures that the learned potential PET-MAD proposed. Each functional has its own relaxations. Signs are for an axis along the polarisation, as counted from the fluorite structure. This quantity wasn't checked against measurements in HfO2 or ZrO2."], "members": [{"member": "-3%", "note": "No value in r²SCAN+rVV10. It relaxed to a structure nearer to the tetragonal phase."}, {"member": "-2%", "note": "No value in r²SCAN+rVV10. It relaxed to a structure nearer to the tetragonal phase."}, {"member": "-1%", "note": "In r²SCAN+rVV10 and r²SCAN the polar cell lies 25 to 28% of the way from the pure phase to the tetragonal phase, so its piezoelectric constants can be far from an undistorted one's.", "r²SCAN+rVV10": -9.6, "r²SCAN": -11.52, "PBEsol": -13.26, "LDA": -17.76}, {"member": "0%", "r²SCAN+rVV10": -3.59, "r²SCAN": -2.99, "PBEsol": -4.17, "LDA": -3.94}, {"member": "1%", "r²SCAN+rVV10": -0.7, "r²SCAN": -0.41, "PBEsol": -0.88, "LDA": -0.31}, {"member": "2%", "note": "In r²SCAN+rVV10 the polar cell lies 25% of the way from the pure phase to the tetragonal phase, so its piezoelectric constants can be far from an undistorted one's.", "r²SCAN+rVV10": 1.6, "r²SCAN": 1.54, "PBEsol": 3.13, "LDA": 2.34}, {"member": "3%", "note": "No value in r²SCAN+rVV10. It distorted past our own limits for counting it as that phase, or changed its variant."}], "agreement": {"margin": 0.05, "all methods": {"on_each_member's_sign": {"agree": 4, "disagree": 0}, "on_each_pair's_order": {"agree": 6, "disagree": 0}}, "r²SCAN against r²SCAN+rVV10": {"on_each_member's_sign": {"agree": 4, "disagree": 0}, "on_each_pair's_order": {"agree": 6, "disagree": 0}, "mean_difference": -0.273, "mean_absolute_difference_as_percent_of_the_mean_size": 18.5, "mean_absolute_difference_in_changes_between_members_as_percent_of_their_mean_size": 21.7}, "PBEsol against r²SCAN+rVV10": {"on_each_member's_sign": {"agree": 4, "disagree": 0}, "on_each_pair's_order": {"agree": 6, "disagree": 0}, "mean_difference": -0.723, "mean_absolute_difference_as_percent_of_the_mean_size": 38.4, "mean_absolute_difference_in_changes_between_members_as_percent_of_their_mean_size": 43.8}, "LDA against r²SCAN+rVV10": {"on_each_member's_sign": {"agree": 4, "disagree": 0}, "on_each_pair's_order": {"agree": 6, "disagree": 0}, "mean_difference": -1.85, "mean_absolute_difference_as_percent_of_the_mean_size": 62.2, "mean_absolute_difference_in_changes_between_members_as_percent_of_their_mean_size": 75.2}}}, {"quantity": "the tetragonal phase's static permittivity normal to the film, with its fourfold axis at about 55° to the film's normal", "methods_and_checks": ["DFT, for one domain at 0 K, from structures that the learned potential PET-MAD proposed. Each functional has its own relaxations. Against measurements, the static permittivity of stress-free cells in r²SCAN+rVV10 had errors of −31 to +145% (8 values) in HfO2 and its alloys and −11 to +27% (6 values) in ZrO2 and its alloys."], "members": [{"member": "-3%", "note": "In r²SCAN+rVV10, r²SCAN and PBEsol the tetragonal cell has distorted with the cell's own period, and only 65 to 76% of the Hf and Zr that could have eight bonds keep them. That can halve its permittivity. The tetragonal phase's ions don't respond linearly to fields of ±1 MV/cm in r²SCAN+rVV10, so its linear values may hold only for much smaller ones.", "r²SCAN+rVV10": 42.8, "r²SCAN": 39.3, "PBEsol": 47.7, "LDA": 50.5}, {"member": "-2%", "note": "In r²SCAN the tetragonal cell has distorted with the cell's own period, and only 53% of the Hf and Zr that could have eight bonds keep them. That can halve its permittivity. The other methods are in a less distorted form.", "r²SCAN+rVV10": 64.9, "r²SCAN": 35.3, "PBEsol": 75.0, "LDA": 44.3}, {"member": "-1%", "r²SCAN+rVV10": 59.3, "r²SCAN": 95.4, "PBEsol": 70.2, "LDA": 40.0}, {"member": "0%", "r²SCAN+rVV10": 36.4, "r²SCAN": 34.1, "PBEsol": 38.0, "LDA": 36.6}, {"member": "1%", "note": "In r²SCAN and PBEsol the tetragonal cell has distorted with the cell's own period, and only 69 to 76% of the Hf and Zr that could have eight bonds keep them. That can halve its permittivity. The other methods are in a less distorted form.", "r²SCAN+rVV10": 38.0, "r²SCAN": 43.8, "PBEsol": 38.8, "LDA": 40.2}, {"member": "2%", "note": "In every method the tetragonal cell has distorted with the cell's own period, and only 53 to 69% of the Hf and Zr that could have eight bonds keep them. That can halve its permittivity.", "r²SCAN+rVV10": 31.1, "r²SCAN": 32.5, "PBEsol": 33.2, "LDA": 30.5}, {"member": "3%", "note": "In every method the tetragonal cell has distorted with the cell's own period, and only 46 to 57% of the Hf and Zr that could have eight bonds keep them. That can halve its permittivity.", "r²SCAN+rVV10": 30.9, "r²SCAN": 29.5, "PBEsol": 30.2, "LDA": 27.0}], "agreement": {"margin": 0.4, "all methods": {"on_each_member's_sign": {"agree": 7, "disagree": 0}, "on_each_pair's_order": {"agree": 14, "disagree": 5, "too_close_to_tell": 2}}, "r²SCAN against r²SCAN+rVV10": {"on_each_member's_sign": {"agree": 7, "disagree": 0}, "on_each_pair's_order": {"agree": 16, "disagree": 4, "too_close_to_tell": 1}, "mean_difference": 0.929, "mean_absolute_difference_as_percent_of_the_mean_size": 26.4, "mean_absolute_difference_in_changes_between_members_as_percent_of_their_mean_size": 133.1}, "PBEsol against r²SCAN+rVV10": {"on_each_member's_sign": {"agree": 7, "disagree": 0}, "on_each_pair's_order": {"agree": 20, "disagree": 0, "too_close_to_tell": 1}, "mean_difference": 4.24, "mean_absolute_difference_as_percent_of_the_mean_size": 10.3, "mean_absolute_difference_in_changes_between_members_as_percent_of_their_mean_size": 34.4}, "LDA against r²SCAN+rVV10": {"on_each_member's_sign": {"agree": 7, "disagree": 0}, "on_each_pair's_order": {"agree": 17, "disagree": 2, "too_close_to_tell": 2}, "mean_difference": -4.9, "mean_absolute_difference_as_percent_of_the_mean_size": 18.0, "mean_absolute_difference_in_changes_between_members_as_percent_of_their_mean_size": 80.1}}}, {"quantity": "the monoclinic phase's static permittivity normal to the film, with its long axis (when stress-free) at about 55° to the film's normal, its twofold axis at about 55° to the film's normal and the normal within its obtuse angle", "methods_and_checks": ["DFT, for one domain at 0 K, from structures that the learned potential PET-MAD proposed. Each functional has its own relaxations. Against measurements, the static permittivity of stress-free cells in r²SCAN+rVV10 had errors of −31 to +145% (8 values) in HfO2 and its alloys and −11 to +27% (6 values) in ZrO2 and its alloys."], "members": [{"member": "2%", "r²SCAN+rVV10": 21.0, "r²SCAN": 20.9, "PBEsol": 21.8, "LDA": 20.6}, {"member": "3%", "r²SCAN+rVV10": 20.1, "r²SCAN": 20.4, "PBEsol": 21.1, "LDA": 20.0}], "agreement": {"margin": 0.2, "all methods": {"on_each_member's_sign": {"agree": 2, "disagree": 0}, "on_each_pair's_order": {"agree": 1, "disagree": 0}}, "r²SCAN against r²SCAN+rVV10": {"on_each_member's_sign": {"agree": 2, "disagree": 0}, "on_each_pair's_order": {"agree": 1, "disagree": 0}, "mean_difference": 0.1, "mean_absolute_difference_as_percent_of_the_mean_size": 1.0, "mean_absolute_difference_in_changes_between_members_as_percent_of_their_mean_size": 44.4}, "PBEsol against r²SCAN+rVV10": {"on_each_member's_sign": {"agree": 2, "disagree": 0}, "on_each_pair's_order": {"agree": 1, "disagree": 0}, "mean_difference": 0.9, "mean_absolute_difference_as_percent_of_the_mean_size": 4.4, "mean_absolute_difference_in_changes_between_members_as_percent_of_their_mean_size": 22.2}, "LDA against r²SCAN+rVV10": {"on_each_member's_sign": {"agree": 2, "disagree": 0}, "on_each_pair's_order": {"agree": 1, "disagree": 0}, "mean_difference": -0.25, "mean_absolute_difference_as_percent_of_the_mean_size": 1.2, "mean_absolute_difference_in_changes_between_members_as_percent_of_their_mean_size": 33.3}}}]}